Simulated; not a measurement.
{"formula": "C10H12Cl2CuN4O2", "space_group": "P-1", "property": "orbital make-up of the electronic states", "method": {"name": "r²SCAN+rVV10, with Löwdin's projections of the states", "program": "our DFT code", "known_error": "In our tests on 61 crystals, our DFT code and VASP agreed within 0.05 eV on a centre and 1 point on a share nine times in ten, but another choice of orbitals often changes a share by 10 to 60% of itself, and typically moves a centre by 0.1 eV, or by 0.3 for an early metal's d and 0.7 for a metal's p."}, "notes": ["Our DFT code projects the states on free atoms' orbitals, made orthogonal by Löwdin's method, and our own script averages over energy, so counts and shares are approximate.", "A shell's centre is the mean energy of the middle 80% of its filled states, over all its element's atoms, and its marks are the means around their 10% and 90% points. Its count includes its share of the bonds, so a formally empty shell has one too.", "Energies are from the valence-band top, and states are counted down to −12 eV. A shell may have gaps between its marks, so its centre is a mean and needn't be a level. Weight in a distant band can pull a mark far out, and the centre too.", "The shares of the highest filled and the lowest empty state are means over any states that are degenerate with them. Those within 0.3 eV can differ, since a flatter band nearby can outweigh that state.", "The rest of the states lies in shells that aren't named, such as most elements' outer s, or in no orbital, as between the atoms. Most metals' empty p shells aren't projected on, so their neighbours' counts and shares take in part of that weight.", "The remaining notes are on the crystal's structure and ground state.", "r²SCAN binds monovalent Cu in oxides too weakly against divalent Cu and the metal, by about 0.1 eV for each Cu atom in our test against measurement. So it makes Cu₂O unstable against CuO and Cu, though the real one is stable. r²SCAN binds monovalent Cu in halides too weakly against divalent Cu and the metal, by 0.3 to 0.5 eV for each Cu atom in our tests against measurement. So it makes the real CuCl, CuBr and CuI unstable, and halides with less Cu too stable.", "Without a U, the gap in r²SCAN+rVV10 of a compound with moments on an open d shell can be several times too narrow.", "r²SCAN+rVV10 can choose the wrong magnetic order, or give one to a crystal that really has none."], "caution": "Some of these results are doubtful; see the notes after them.", "values": {"filled_shells": {"Cu 3d": {"electrons_per_atom": 9.3, "centre_eV": -2.19, "lower_mark_eV": -4.1, "upper_mark_eV": -0.5}, "C 2p": {"electrons_per_atom": 2.7, "centre_eV": -5.38, "lower_mark_eV": -10.1, "upper_mark_eV": -1.7}, "O 2p": {"electrons_per_atom": 5.0, "centre_eV": -4.35, "lower_mark_eV": -7.8, "upper_mark_eV": -1.5}, "N 2p": {"electrons_per_atom": 3.4, "centre_eV": -5.16, "lower_mark_eV": -10.0, "upper_mark_eV": -1.4}, "H 1s": {"electrons_per_atom": 0.6, "centre_eV": -6.32, "lower_mark_eV": -9.8, "upper_mark_eV": -3.6}, "Cl 3p": {"electrons_per_atom": 5.6, "centre_eV": -1.37, "lower_mark_eV": -3.0, "upper_mark_eV": -0.5}}, "shares_within_0.3_eV_of_the_valence_band_top_percent": {"Cl 3p": 35, "Cu 3d": 34, "N 2p": 15, "O 2p": 5, "C 2p": 5, "H 1s": 1, "the rest": 6}, "shares_within_0.3_eV_of_the_conduction_band_bottom_percent": {"N 2p": 56, "C 2p": 33, "Cu 3d": 5, "Cl 3p": 3, "O 2p": 1, "the rest": 2}, "shares_of_the_highest_filled_state_percent": {"Cl 3p": 43, "Cu 3d": 41, "N 2p": 6, "C 2p": 5, "O 2p": 2, "the rest": 4}, "shares_of_the_lowest_empty_state_percent": {"N 2p": 56, "C 2p": 39, "Cu 3d": 2, "Cl 3p": 1, "the rest": 2}}, "structure": {"cell": {"a": 7.881, "b": 8.044, "c": 11.317, "alpha": 73.57, "beta": 74.69, "gamma": 72.18}, "sites": [["Cu", "2i", 0.171, 0.2886, 0.2651], ["C", "2i", 0.0847, 0.1605, 0.697], ["C", "2i", 0.1353, 0.2335, 0.7762], ["C", "2i", 0.2011, 0.3496, 0.5227], ["C", "2i", 0.2219, 0.3716, 0.7231], ["C", "2i", 0.2592, 0.4301, 0.5938], ["C", "2i", 0.2606, 0.5554, 0.0301], ["C", "2i", 0.3116, 0.5881, 0.2127], ["C", "2i", 0.3173, 0.7093, 0.9626], ["C", "2i", 0.3717, 0.7419, 0.1519], ["C", "2i", 0.3745, 0.8031, 0.0238], ["O", "2i", 0.0198, 0.1445, 0.3908], ["O", "2i", 0.3401, 0.8032, 0.5664], ["N", "2i", 0.1152, 0.219, 0.5729], ["N", "2i", 0.221, 0.4057, 0.3905], ["N", "2i", 0.2584, 0.495, 0.1526], ["N", "2i", 0.2978, 0.5323, 0.3414], ["H", "2i", 0.0395, 0.1538, 0.4724], ["H", "2i", 0.0162, 0.0529, 0.7341], ["H", "2i", 0.1134, 0.8282, 0.6042], ["H", "2i", 0.1064, 0.1837, 0.8771], ["H", "2i", 0.213, 0.4786, -0.0129], ["H", "2i", 0.2612, 0.4336, 0.7818], ["H", "2i", 0.3275, 0.5363, 0.5497], ["H", "2i", 0.3154, 0.7549, 0.8633], ["H", "2i", 0.366, 0.8743, 0.4809], ["H", "2i", 0.3964, 0.8489, 0.6139], ["H", "2i", 0.4084, 0.8129, 0.2061], ["H", "2i", 0.4191, 0.9225, -0.0283], ["Cl", "2i", 0.0938, 0.2157, 0.1105], ["Cl", "2i", 0.4528, 0.0521, 0.3006]], "relaxed_in": "r²SCAN+rVV10", "starting_structure": "a measured one from the Crystallography Open Database"}, "ground_state": {"method": "r²SCAN+rVV10", "program": "our DFT code", "energy_above_hull_meV_per_atom": 263, "magnetic_order": "antiferromagnetic", "kind_of_order_is_decided_in_this_method": false}, "notes_on_the_results": {"notes": ["What a shell has below the lowest energy that is counted, as in the 2s bands of N, O and F, is left out, so its count can be short. That limit may run through a band here, so the marks and centres of C 2p and N 2p may depend on it.", "The remaining notes are on the crystal's structure and ground state.", "Its volume ends 6% smaller than in the measured structure from which it began. The calculation leaves out thermal and zero-point expansion.", "The magnetic order is undecided, since the lowest states are too close to rank with confidence."]}, "run_times": {"this_property": ["Our DFT code, r²SCAN+rVV10 single point with density of states (62 atoms, 48 k-points, 384-point k-mesh for the density of states, spin-polarised): 43 min on 16 vCPUs (Intel Xeon)."]}}